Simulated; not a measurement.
{"series": "on β-Si₃N₄(0001) with 6.0 NH₂ and 6.0 NH per nm²: first MMe₃ binds at N–H and loses Me as CH₄; then NH₃ replaces the grafted group's Me with NH₂, releasing CH₄ (twice); and in this step the grafted group loses NH₂ as NH₃ to another N–H", "what_changes": "the central atom M", "about": "These values are gathered from the members' own records, and the series may have further members that aren't given here. A pair of members is compared in the methods that have both. The methods disagree on it if two put it in opposite orders, each by more than any stated margin, and it's otherwise too close to tell if one is within that margin. Signs are counted likewise. A percentage is null where the mean size is within the margin. Agreement between methods doesn't show that they're right.", "quantities": [{"quantity": "the largest rise on the whole way from the reactants to the products, any desorption included, in eV", "methods_and_checks": [{"for": ["Al"], "about": "Plane-wave PAW DFT on slabs in VASP 6.6.1, with no zero-point terms. A learned potential proposed the structures, r²SCAN+rVV10 converged them, and any other method is a single point on those. This sort of step hasn't been checked against measurements. Where 17 of our saddles' energies from the gas were set against experiments, mostly for small molecules on silicon and metals, r²SCAN+rVV10 was off by 0.38 eV on average (70% of their mean size), and too low in 16. On the same structures the error was 0.30 eV (55%) in rev-vdW-DF2, 0.28 eV (51%) in RPBE. These checks, and any counts of repeated searches, are from calculations in our DFT code, another code. On our DFT code's structures for 81 cases, VASP's barriers and energies differed from that code's by a mean 0.016 eV in r²SCAN+rVV10 (1.4% of their mean size), by 0.009 eV or less in HSE06-D3(BJ) and RPBE (under 1%), and by 0.031 eV in rev-vdW-DF2 (3%). In the 38 quickest of 64 cases that were repeated whole, r²SCAN+rVV10's values differed by a median 0.013 eV (1%). But three of those searches ended with another path or site, and had values up to fourfold, or 1.5 eV, apart. RPBE has no dispersion term, so can put a state that dispersion binds, as it does a large adsorbed molecule, far too high. The methods' agreement is therefore also counted without it."}, {"for": ["Ga"], "about": "Plane-wave PAW DFT on slabs in VASP 6.6.1, with no zero-point terms. A learned potential proposed the structures, r²SCAN+rVV10 converged them, and any other method is a single point on those. This sort of step hasn't been checked against measurements. Where 17 of our saddles' energies from the gas were set against experiments, mostly for small molecules on silicon and metals, r²SCAN+rVV10 was off by 0.38 eV on average (70% of their mean size), and too low in 16. On the same structures the error was 0.30 eV (55%) in rev-vdW-DF2, 0.28 eV (51%) in RPBE. These checks, and any counts of repeated searches, are from calculations in our DFT code, another code. On our DFT code's structures for 81 cases, VASP's barriers and energies differed from that code's by a mean 0.016 eV in r²SCAN+rVV10 (1.4% of their mean size), by 0.009 eV or less in HSE06-D3(BJ) and RPBE (under 1%), and by 0.031 eV in rev-vdW-DF2 (3%). In the 38 quickest of 64 cases that were repeated whole, r²SCAN+rVV10's values differed by a median 0.013 eV (1%). But three of those searches ended with another path or site, and had values up to fourfold, or 1.5 eV, apart. RPBE has no dispersion term, so can put a state that dispersion binds, as it does a large adsorbed molecule, far too high. The methods' agreement is therefore also counted without it. A value “on a cluster” is a hybrid's on the slab, corrected to the named method on a cluster that is cut from it, and so isn't independent of that hybrid's."}], "members": [{"member": "Al", "note": "Its own record lists a doubt. Its largest rise ends at a product far above its lowest.", "r²SCAN+rVV10": 1.32, "HSE06-D3(BJ)": 1.27, "rev-vdW-DF2": 1.13, "RPBE": 0.65}, {"member": "Ga", "note": "Its own record lists a doubt. Its largest rise ends at a product far above its lowest.", "r²SCAN+rVV10": 1.02, "CCSD(T) on a cluster": 1.0, "HSE06-D3(BJ)": 0.98, "rev-vdW-DF2": 0.88, "RPBE": 0.68, "ωB97M-V on a cluster": 0.98}], "agreement": {"margin": 0.03, "all methods but RPBE and CCSD(T) on a cluster and ωB97M-V on a cluster": {"on_each_member's_sign": {"agree": 2, "disagree": 0}, "on_each_pair's_order": {"agree": 1, "disagree": 0}}, "all methods": {"on_each_member's_sign": {"agree": 2, "disagree": 0}, "on_each_pair's_order": {"agree": 0, "disagree": 0, "too_close_to_tell": 1}}, "HSE06-D3(BJ) against r²SCAN+rVV10": {"on_each_member's_sign": {"agree": 2, "disagree": 0}, "on_each_pair's_order": {"agree": 1, "disagree": 0}, "mean_difference": -0.045, "mean_absolute_difference_as_percent_of_the_mean_size": 3.8, "mean_absolute_difference_in_changes_between_members_as_percent_of_their_mean_size": 3.3}, "rev-vdW-DF2 against r²SCAN+rVV10": {"on_each_member's_sign": {"agree": 2, "disagree": 0}, "on_each_pair's_order": {"agree": 1, "disagree": 0}, "mean_difference": -0.165, "mean_absolute_difference_as_percent_of_the_mean_size": 14.1, "mean_absolute_difference_in_changes_between_members_as_percent_of_their_mean_size": 16.7}, "RPBE against r²SCAN+rVV10": {"on_each_member's_sign": {"agree": 2, "disagree": 0}, "on_each_pair's_order": {"agree": 0, "disagree": 0, "too_close_to_tell": 1}, "mean_difference": -0.505, "mean_absolute_difference_as_percent_of_the_mean_size": 43.2, "mean_absolute_difference_in_changes_between_members_as_percent_of_their_mean_size": 110.0}}}, {"quantity": "the reaction energy, in eV", "methods_and_checks": [{"for": ["Al"], "about": "Plane-wave PAW DFT on slabs in VASP 6.6.1, with no zero-point terms. A learned potential proposed the structures, r²SCAN+rVV10 converged them, and any other method is a single point on those. This sort of step hasn't been checked against measurements. Where 17 of our saddles' energies from the gas were set against experiments, mostly for small molecules on silicon and metals, r²SCAN+rVV10 was off by 0.38 eV on average (70% of their mean size), and too low in 16. On the same structures the error was 0.30 eV (55%) in rev-vdW-DF2, 0.28 eV (51%) in RPBE. These checks, and any counts of repeated searches, are from calculations in our DFT code, another code. On our DFT code's structures for 81 cases, VASP's barriers and energies differed from that code's by a mean 0.016 eV in r²SCAN+rVV10 (1.4% of their mean size), by 0.009 eV or less in HSE06-D3(BJ) and RPBE (under 1%), and by 0.031 eV in rev-vdW-DF2 (3%). In the 38 quickest of 64 cases that were repeated whole, r²SCAN+rVV10's values differed by a median 0.013 eV (1%). But three of those searches ended with another path or site, and had values up to fourfold, or 1.5 eV, apart. RPBE has no dispersion term, so can put a state that dispersion binds, as it does a large adsorbed molecule, far too high. The methods' agreement is therefore also counted without it."}, {"for": ["Ga"], "about": "Plane-wave PAW DFT on slabs in VASP 6.6.1, with no zero-point terms. A learned potential proposed the structures, r²SCAN+rVV10 converged them, and any other method is a single point on those. This sort of step hasn't been checked against measurements. Where 17 of our saddles' energies from the gas were set against experiments, mostly for small molecules on silicon and metals, r²SCAN+rVV10 was off by 0.38 eV on average (70% of their mean size), and too low in 16. On the same structures the error was 0.30 eV (55%) in rev-vdW-DF2, 0.28 eV (51%) in RPBE. These checks, and any counts of repeated searches, are from calculations in our DFT code, another code. On our DFT code's structures for 81 cases, VASP's barriers and energies differed from that code's by a mean 0.016 eV in r²SCAN+rVV10 (1.4% of their mean size), by 0.009 eV or less in HSE06-D3(BJ) and RPBE (under 1%), and by 0.031 eV in rev-vdW-DF2 (3%). In the 38 quickest of 64 cases that were repeated whole, r²SCAN+rVV10's values differed by a median 0.013 eV (1%). But three of those searches ended with another path or site, and had values up to fourfold, or 1.5 eV, apart. RPBE has no dispersion term, so can put a state that dispersion binds, as it does a large adsorbed molecule, far too high. The methods' agreement is therefore also counted without it. A value “on a cluster” is a hybrid's on the slab, corrected to the named method on a cluster that is cut from it, and so isn't independent of that hybrid's."}], "members": [{"member": "Al", "note": "Its own record lists a doubt. Its largest rise ends at a product far above its lowest.", "r²SCAN+rVV10": 0.38, "HSE06-D3(BJ)": 0.31, "rev-vdW-DF2": 0.29, "RPBE": -0.4}, {"member": "Ga", "note": "Its own record lists a doubt. Its largest rise ends at a product far above its lowest.", "r²SCAN+rVV10": 0.49, "HSE06-D3(BJ)": 0.43, "rev-vdW-DF2": 0.36, "RPBE": -0.37}], "agreement": {"margin": 0.03, "all methods but RPBE": {"on_each_member's_sign": {"agree": 2, "disagree": 0}, "on_each_pair's_order": {"agree": 1, "disagree": 0}}, "all methods": {"on_each_member's_sign": {"agree": 0, "disagree": 2}, "on_each_pair's_order": {"agree": 0, "disagree": 0, "too_close_to_tell": 1}}, "HSE06-D3(BJ) against r²SCAN+rVV10": {"on_each_member's_sign": {"agree": 2, "disagree": 0}, "on_each_pair's_order": {"agree": 1, "disagree": 0}, "mean_difference": -0.065, "mean_absolute_difference_as_percent_of_the_mean_size": 14.9, "mean_absolute_difference_in_changes_between_members_as_percent_of_their_mean_size": 9.1}, "rev-vdW-DF2 against r²SCAN+rVV10": {"on_each_member's_sign": {"agree": 2, "disagree": 0}, "on_each_pair's_order": {"agree": 1, "disagree": 0}, "mean_difference": -0.11, "mean_absolute_difference_as_percent_of_the_mean_size": 25.3, "mean_absolute_difference_in_changes_between_members_as_percent_of_their_mean_size": 36.4}, "RPBE against r²SCAN+rVV10": {"on_each_member's_sign": {"agree": 0, "disagree": 2}, "on_each_pair's_order": {"agree": 0, "disagree": 0, "too_close_to_tell": 1}, "mean_difference": -0.82, "mean_absolute_difference_as_percent_of_the_mean_size": 188.5, "mean_absolute_difference_in_changes_between_members_as_percent_of_their_mean_size": 72.7}}}]}